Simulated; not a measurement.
{"material": "amorphous SiO₂/largely crystalline HfO₂ with an oxide layer of 75% Zr and 25% Gd", "family": "dipole layers between amorphous silica and largely crystalline hafnia", "design": {"dopant": "Gd", "codopant": "Zr", "share": 75}, "added_cations_1e14_per_cm2": {"Gd": 1.81, "Zr": 5.44}, "method": "Learned potentials made this structure. NEP89 quenched the two films, and PET-MAD relaxed them, and then, with every mass set to 25 u, melted the middle of the stack at 5000 K, held it at 3200 K for 4.5 ps, cooled it to 1400 K in 9 ps and then to 100 K, and relaxed it. r²SCAN in VASP at 420 eV (PAW, Γ point, dipole correction) then relaxed it for up to 12 steps, towards 0.12 eV/Å. Atoms tagged 0 stayed where the potentials put them, and those tagged 2 moved as one body. A threshold shift is the vacuum step of a blank, which is the same stack with a layer of HfO₂, less this stack's. The learned potential is poor for open 4f shells, so it melted Y in place of Gd, and only the DFT relaxation tells the two apart. There Gd is trivalent, with its 4f electrons held in the core, so their levels are left out of the gap. Our DFT code has no PAW file of Eu, Gd or Yb with 4f in the core, so VASP calculated these cells. The undoped ones are our DFT code's.", "check_against_measurements": "This method missed its check: for six elements, differences between mean shifts were 0.32 V off, where 0.25 was allowed and predicting no change gives 0.44. That supports a large change's direction, and not its size. The other quantities are unchecked. Measured with Gd alone, in other stacks: about −0.35 V from a cap of unknown dose, though +0.11 V without the gate's silicon overlayer (Caraveo-Frescas et al., Applied Physics Letters, 2012). No measured shift was compared for Zr.", "limits": "There is no silicon channel, gate metal or fixed charge, and the layer was put at the interface by hand. The potentials have no explicit long-range electrostatics. PET-MAD's energies favour large dipoles more than r²SCAN's do, so it probably exaggerates differences between layers. The slab's free faces can set its gap. The melt's height is fixed by an assumed volume for each oxide, which the added thickness mostly repeats.", "note": "This is one small glass. Its step scatters from glass to glass by 0.6 to 1.2 V, depending on the layer, so only the mean of many is a prediction. A state's shares are of its weight inside VASP's PAW spheres, and another division would give other shares.", "zero_of_the_shifts": "The blank only adds HfO₂ to HfO₂, which should shift nothing, yet its vacuum step lies 0.26 ± 0.05 V from that of the stack with no layer, for an unknown cause. So the zero of these shifts is unsure by about that much, and those from the blank were mostly more negative than the measured ones. This layer's mean shift is negative from the blank and positive from the stack with no layer, so the calculation doesn't show which way it moves a threshold.", "threshold_shift_of_all_cells_V": {"mean": -0.094, "standard_error": 0.072, "cells": 128, "mean_from_the_stack_with_no_layer": 0.171}, "r2SCAN": {"vacuum_step_hafnia_less_silica_eV": -1.546, "slab_gap_eV": 4.383, "highest_filled_state_shares": {"O": 0.92, "Si": 0.0, "Hf": 0.06, "Zr": 0.02, "Gd": 0.01}, "lowest_empty_state_shares": {"O": 0.15, "Si": 0.0, "Hf": 0.85, "Zr": 0.0, "Gd": 0.0}, "threshold_shift_V": 0.124, "largest_force_left_eV_per_angstrom": 0.723, "dopants": {"Gd": {"effective_coordination_number": 5.76, "oxygen_bond_angstrom": 2.321, "share_of_its_oxygens_on_Si": 0.38, "share_of_its_oxygens_on_Hf": 0.54}, "Zr": {"effective_coordination_number": 4.69, "oxygen_bond_angstrom": 2.049, "share_of_its_oxygens_on_Si": 0.43, "share_of_its_oxygens_on_Hf": 0.57}}, "Si_O_Si_bridges": 41, "oxygens_on_one_Si": 14, "O_O_bonds": 0}, "structure_from_the_learned_potentials": {"cell_angstrom": [10.5, 10.5, 29.0], "elements": "O O Si O O O O O O Si Si O Si Si Si O O O Si O O O Si O O O Si Si O O Si O O O Si O Si O O Si O O O O O Si O Si O Si Si O O Si Si Si O O O O O Si O O O O Si Si O O O O Hf Hf O Hf O O Hf O Hf O O Hf Hf O Hf O Hf O O O O O O Hf O O O O O Hf O Hf O O Hf Hf O O Hf O O O O O O O O O Hf O O O O Hf O O Hf Hf Hf O O Hf O Hf Hf O O O O O Hf O O Zr O O Zr Zr Gd O O O O O Zr O O Gd Zr Zr O O O O O", "tags": "10000100011111010100010000011110100100011101110110011100100100010010101011121212111122212122221111112211112121212221212212112212111122222222112211111111111111111111111", "positions_angstrom": [[5.35, 4.122, 10.067], [2.27, 1.735, 8.29], [4.449, 5.534, 6.093], [8.019, 7.15, 5.1], [8.524, 3.012, 6.325], [0.84, 4.197, 10.155], [5.318, 6.712, 5.352], [0.569, 9.319, 8.54], [6.514, 10.289, 7.59], [2.948, 0.79, 9.433], [2.238, 7.552, 11.898], [5.802, 8.533, 9.608], [3.655, 3.318, 15.732], [3.577, 2.335, 12.83], [6.81, 8.898, 8.408], [9.481, 0.362, 12.198], [5.598, 1.404, 5.727], [8.326, 9.047, 9.032], [6.651, 0.181, 5.992], [6.735, 7.722, 7.298], [9.37, 0.597, 7.744], [5.115, 1.86, 12.45], [8.494, 4.187, 7.437], [1.124, 5.967, 8.216], [9.398, 8.479, 6.791], [2.342, 7.92, 7.069], [1.857, 1.486, 6.703], [9.8, 3.708, 10.134], [4.428, 1.225, 9.972], [6.023, 7.569, 12.153], [8.393, 1.473, 11.742], [7.057, 4.287, 8.138], [3.14, 3.252, 11.568], [2.818, 5.676, 5.999], [5.484, 4.293, 8.482], [2.698, 6.742, 13.259], [4.62, 2.615, 6.225], [8.17, 0.663, 5.556], [8.886, 5.684, 7.021], [5.185, 8.455, 11.099], [1.439, 8.876, 12.343], [8.318, 4.551, 14.077], [1.88, 10.378, 6.471], [3.656, 7.882, 11.142], [9.31, 2.277, 10.65], [1.573, 5.573, 9.743], [4.791, 5.529, 7.688], [4.057, 4.475, 10.985], [5.113, 9.939, 11.706], [1.972, 9.331, 7.704], [1.638, 6.504, 6.749], [9.214, 4.667, 11.401], [2.464, 1.279, 13.247], [9.628, 4.595, 13.001], [9.27, 1.555, 6.421], [6.573, 7.714, 5.678], [1.291, 6.755, 10.831], [0.367, 1.914, 6.144], [4.869, 4.063, 5.493], [7.082, 7.268, 16.325], [4.868, 2.918, 7.827], [9.285, 6.987, 6.139], [3.149, 9.836, 8.696], [7.056, 1.028, 10.881], [9.59, 3.572, 8.465], [6.321, 9.27, 5.206], [5.476, 0.902, 11.176], [9.541, 9.507, 8.047], [1.858, 0.678, 10.619], [3.066, 2.214, 5.905], [3.149, 5.284, 9.919], [0.346, 6.641, 5.748], [4.961, 9.699, 19.659], [8.344, 4.767, 19.812], [9.274, 9.008, 17.663], [3.138, 0.785, 22.363], [8.892, 8.369, 14.456], [8.388, 9.877, 21.884], [8.445, 9.96, 19.6], [6.637, 7.472, 23.897], [10.114, 9.146, 15.796], [9.844, 3.439, 19.57], [10.143, 5.891, 20.257], [10.293, 1.864, 18.359], [10.138, 6.032, 22.374], [3.134, 4.658, 23.847], [8.391, 3.368, 23.47], [1.667, 2.872, 18.879], [4.889, 8.62, 23.468], [1.488, 8.289, 18.202], [1.389, 7.149, 22.081], [4.887, 1.903, 22.077], [4.888, 7.151, 22.079], [3.136, 9.909, 23.831], [10.074, 6.863, 16.273], [10.181, 7.226, 18.436], [6.826, 8.627, 19.377], [10.2, 0.603, 20.196], [3.217, 8.423, 20.027], [1.547, 8.78, 15.38], [10.136, 7.471, 23.897], [3.138, 6.032, 22.374], [4.91, 5.788, 18.29], [1.186, 4.528, 19.796], [4.797, 0.381, 17.98], [6.89, 3.574, 19.171], [6.637, 6.035, 22.371], [5.067, 4.489, 19.787], [10.142, 2.218, 23.89], [4.435, 2.886, 18.892], [8.388, 8.622, 23.469], [2.582, 4.477, 15.755], [8.393, 4.627, 21.891], [1.392, 1.902, 22.072], [1.384, 9.874, 21.883], [6.595, 0.481, 20.212], [6.64, 9.914, 23.84], [1.309, 0.41, 18.119], [4.894, 9.875, 21.885], [10.143, 4.661, 23.848], [1.385, 9.62, 19.77], [3.138, 2.215, 23.897], [6.601, 5.878, 20.287], [10.083, 8.566, 19.987], [4.884, 4.625, 21.891], [4.888, 3.368, 23.472], [3.108, 1.923, 16.339], [6.639, 4.661, 23.842], [4.879, 6.72, 13.508], [6.474, 7.087, 18.138], [3.078, 1.547, 18.307], [3.118, 5.45, 20.169], [8.387, 7.151, 22.08], [10.14, 0.783, 22.364], [6.638, 2.221, 23.893], [1.388, 8.618, 23.468], [6.638, 0.786, 22.365], [3.141, 7.469, 23.9], [10.138, 9.912, 23.839], [8.39, 1.902, 22.077], [4.104, 3.188, 14.123], [3.15, 0.483, 20.15], [1.391, 3.367, 23.47], [1.388, 4.623, 21.889], [3.128, 6.986, 16.466], [3.101, 6.946, 18.569], [4.555, 8.457, 14.6], [10.083, 2.816, 16.643], [0.984, 0.253, 12.298], [6.395, 3.518, 14.341], [6.397, 2.023, 17.734], [5.238, 3.457, 16.203], [7.432, 2.425, 15.673], [4.671, 5.167, 12.269], [10.114, 0.46, 15.002], [10.448, 3.251, 13.426], [9.375, 2.27, 14.885], [8.369, 6.158, 18.364], [1.282, 5.799, 18.28], [1.488, 6.197, 15.135], [8.417, 6.598, 15.027], [3.464, 8.846, 16.081], [4.676, 8.349, 17.945], [10.274, 5.936, 13.646], [8.413, 1.019, 18.255], [6.125, 5.551, 14.517], [7.841, 2.242, 13.08]]}, "structure_after_r2SCAN": {"cell_angstrom": [10.5, 10.5, 29.0], "elements": "O O Si O O O O O O Si Si O Si Si Si O O O Si O O O Si O O O Si Si O O Si O O O Si O Si O O Si O O O O O Si O Si O Si Si O O Si Si Si O O O O O Si O O O O Si Si O O O O Hf Hf O Hf O O Hf O Hf O O Hf Hf O Hf O Hf O O O O O O Hf O O O O O Hf O Hf O O Hf Hf O O Hf O O O O O O O O O Hf O O O O Hf O O Hf Hf Hf O O Hf O Hf Hf O O O O O Hf O O Zr O O Zr Zr Gd O O O O O Zr O O Gd Zr Zr O O O O O", "tags": "10000100011111010100010000011110100100011101110110011100100100010010101011121212111122212122221111112211112121212221212212112212111122222222112211111111111111111111111", "positions_angstrom": [[5.359, 4.206, 10.065], [2.27, 1.735, 8.29], [4.449, 5.534, 6.093], [8.019, 7.15, 5.1], [8.524, 3.012, 6.325], [0.792, 4.374, 10.256], [5.318, 6.712, 5.352], [0.569, 9.319, 8.54], [6.514, 10.289, 7.59], [2.89, 0.784, 9.458], [2.175, 7.657, 11.709], [5.876, 8.493, 9.688], [3.081, 3.611, 15.374], [3.418, 2.451, 12.606], [6.81, 8.898, 8.408], [9.378, 0.362, 11.977], [5.598, 1.404, 5.727], [8.326, 9.046, 9.026], [6.651, 0.181, 5.992], [6.735, 7.722, 7.298], [9.37, 0.597, 7.744], [5.016, 2.042, 12.409], [8.494, 4.187, 7.437], [1.124, 5.967, 8.216], [9.398, 8.479, 6.791], [2.342, 7.92, 7.069], [1.857, 1.486, 6.703], [9.774, 3.846, 10.085], [4.365, 1.243, 9.999], [6.082, 7.756, 12.446], [8.395, 1.598, 11.616], [7.057, 4.287, 8.138], [3.11, 3.369, 11.323], [2.818, 5.676, 5.999], [5.484, 4.293, 8.482], [2.354, 6.676, 13.017], [4.62, 2.615, 6.225], [8.17, 0.663, 5.556], [8.886, 5.684, 7.021], [5.333, 8.566, 11.214], [1.378, 8.949, 12.095], [7.565, 5.179, 13.461], [1.88, 10.378, 6.471], [3.804, 7.911, 11.364], [9.46, 2.433, 10.723], [1.581, 5.659, 9.716], [4.791, 5.529, 7.688], [4.075, 4.622, 10.947], [5.295, 10.085, 11.691], [1.972, 9.331, 7.704], [1.638, 6.504, 6.749], [8.9, 4.922, 11.006], [2.407, 1.351, 13.102], [8.994, 5.228, 12.603], [9.27, 1.555, 6.421], [6.573, 7.714, 5.678], [1.28, 6.997, 10.555], [0.367, 1.914, 6.144], [4.869, 4.063, 5.493], [6.472, 7.949, 15.545], [4.868, 2.918, 7.827], [9.285, 6.987, 6.139], [3.149, 9.836, 8.696], [7.028, 1.266, 10.738], [9.59, 3.572, 8.465], [6.321, 9.27, 5.206], [5.485, 1.067, 11.148], [9.541, 9.507, 8.047], [1.791, 0.702, 10.619], [3.066, 2.214, 5.905], [3.167, 5.469, 9.924], [0.346, 6.641, 5.748], [4.297, 10.038, 19.006], [7.673, 5.219, 19.147], [8.538, 9.468, 17.158], [2.462, 1.202, 21.69], [8.498, 9.343, 14.042], [7.712, 10.294, 21.211], [7.811, 10.341, 18.97], [5.961, 7.889, 23.225], [9.702, 9.812, 15.503], [9.192, 3.878, 19.128], [9.462, 6.353, 19.574], [9.665, 2.35, 17.878], [9.462, 6.45, 21.701], [2.458, 5.076, 23.175], [7.715, 3.785, 22.798], [1.026, 3.278, 18.446], [4.213, 9.037, 22.795], [0.737, 8.79, 17.449], [0.713, 7.566, 21.409], [4.211, 2.321, 21.404], [4.212, 7.568, 21.407], [2.46, 10.326, 23.158], [9.503, 7.538, 15.626], [9.479, 7.652, 17.773], [6.148, 9.031, 18.656], [9.542, 0.996, 19.597], [2.522, 8.817, 19.265], [1.06, 9.848, 14.65], [9.46, 7.888, 23.224], [2.462, 6.449, 21.701], [4.27, 6.249, 17.601], [0.514, 5.008, 19.136], [4.052, 0.722, 17.378], [6.213, 4.028, 18.592], [5.961, 6.452, 21.698], [4.401, 4.969, 19.117], [9.466, 2.636, 23.218], [3.769, 3.261, 18.446], [7.712, 9.04, 22.796], [2.147, 4.868, 15.527], [7.717, 5.044, 21.218], [0.716, 2.32, 21.399], [0.708, 10.292, 21.211], [5.907, 0.884, 19.515], [5.964, 10.332, 23.167], [0.618, 0.856, 17.557], [4.218, 10.293, 21.212], [9.467, 5.078, 23.176], [0.704, 10.017, 19.126], [2.462, 2.632, 23.225], [5.947, 6.314, 19.642], [9.446, 8.96, 19.37], [4.208, 5.042, 21.219], [4.212, 3.785, 22.8], [2.399, 2.243, 15.855], [5.963, 5.079, 23.169], [4.391, 7.01, 13.471], [5.84, 7.543, 17.323], [2.412, 1.966, 17.826], [2.436, 5.915, 19.465], [7.711, 7.569, 21.407], [9.464, 1.201, 21.692], [5.962, 2.638, 23.221], [0.712, 9.036, 22.796], [5.962, 1.203, 21.693], [2.465, 7.886, 23.227], [9.462, 10.33, 23.166], [7.714, 2.32, 21.405], [3.591, 3.526, 13.793], [2.473, 0.84, 19.553], [0.715, 3.784, 22.797], [0.712, 5.04, 21.216], [2.322, 7.6, 15.708], [2.423, 7.371, 17.776], [3.987, 8.925, 14.053], [9.505, 3.658, 16.416], [0.855, 0.271, 12.326], [5.782, 4.071, 14.075], [5.805, 2.316, 17.322], [4.632, 3.627, 15.886], [6.957, 3.057, 15.328], [4.725, 5.311, 12.244], [9.6, 1.212, 14.993], [10.015, 4.262, 13.427], [8.883, 2.972, 14.645], [7.677, 6.591, 17.65], [0.581, 6.244, 17.562], [0.735, 6.269, 14.725], [7.849, 7.57, 14.137], [2.887, 9.498, 15.461], [4.028, 8.746, 17.218], [9.508, 6.702, 13.016], [7.854, 1.442, 17.705], [5.281, 5.847, 14.728], [7.85, 2.475, 12.854]]}, "run_times": ["melt and quench of 2 cells with the learned potential PET-MAD, 64 runs (167 atoms): 2,199 to 8,080 s each on 4 vCPUs (AMD EPYC, Intel Xeon).", "r²SCAN relaxation in VASP, 128 runs (167 atoms): 835 to 5,429 s each on 16 vCPUs (AMD EPYC, Intel Xeon).", "HSE06 single point in VASP, 4 runs (167 atoms): 1,705 to 3,071 s each on 16 vCPUs (AMD EPYC, Intel Xeon)."]}